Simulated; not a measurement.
{"formula": "La5PdTe2", "space_group": "Pbam", "property": "magnetic ground state among collinear orders", "method": {"name": "r²SCAN+rVV10", "program": "dft", "known_error": "On metals with no moment on V to Ni or in an f shell in our tests, it told rightly whether a magnet has a net moment or is an antiferromagnet in 4 of 7, gave moments to 7 of 18 that have no magnetic order, and made weak magnets' moments several times too large. Its competing phases and elements may have used any of our builds. Put on one zero, their energies agreed within 0.13 meV per atom in nine of ten, but about one magnetic run in fifty ended in another state."}, "notes": ["The moments are spins alone, and a site's is that within a sphere whose radius is about 0.4 of its atom's shortest bond.", "A label such as La1 counts that element's sites, in the structure's order.", "The values leave out spin–orbit coupling."], "caution": "Some of these results are doubtful; see the notes after them.", "structure": {"cell": {"a": 8.333, "b": 12.893, "c": 4.634}, "sites": [["La", "2a", 0, 0, 0], ["La", "4g", 0.1332, 0.2951, 0], ["La", "4h", 0.204, 0.5631, 0.5], ["Pd", "2c", 0, 0.5, 0], ["Te", "4h", 0.0856, 0.8244, 0.5]], "relaxed_in": "r²SCAN+rVV10", "starting_structure": "a calculated one from the Alexandria database"}, "values": {"magnetic_order": "antiferromagnetic", "kind_of_order_is_decided_in_this_method": false, "net_moment_μB_per_formula_unit": 0.0, "site_moments_μB": {"La1": [0.17, -0.17], "La2": [0.1, -0.1, 0.02, -0.02], "La3": [0.12, -0.12, 0.08, -0.08]}, "list_of_orders": [{"order": "parallel spins", "energy_meV_per_magnetic_atom": 0}, {"order": "the ground state's order (spins opposed in none of the La1–La1 pairs at 4.65 Å and half at 7.66 Å)", "energy_meV_per_magnetic_atom": 0.4}, {"order": "spins opposed in none of the La1–La1 pairs at 4.65 Å and all at 7.66 Å", "energy_meV_per_magnetic_atom": 1.4}, {"order": "spins opposed in all of the La1–La1 pairs at 4.65 Å and half at 7.66 Å", "energy_meV_per_magnetic_atom": 3.7}]}, "ground_state": {"method": "r²SCAN+rVV10", "program": "dft", "energy_above_hull_meV_per_atom": 56}, "notes_on_the_results": {"notes": ["By their coarse meshes of k-points, the list's energies can be several meV off.", "The magnetic order is undecided, since the lowest states are too close to rank with confidence. One of them has a net moment of 1.3 μB per formula unit, and the values are for another. Spins are parallel out to 4.02 Å, and opposed in all of the La1–La2 pairs at 4.04 Å and in all of the La2–La3 pairs at 4.20 Å. DFT often gives a metal weak moments that the real one lacks, so this one's may not be real.", "This is the lowest state found from eight collinear starts. The list's distances and energies, per magnetic atom, are from rougher runs with fewer k-points, on the structure relaxed from parallel spins. With the two compared states relaxed and with the full k-points, this state lies 0.1 meV per magnetic atom below parallel spins. The list leaves out further states, from +3.7 up. The atoms that count as magnetic here are 3/5 of the La."]}}